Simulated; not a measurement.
{"formula": "YAgHfS4", "space_group": "Imma", "property": "spin–orbit splittings at the band edges", "method": {"name": "r²SCAN with spin–orbit coupling", "program": "dft", "known_error": "In our tests on 11 semiconductors with no atom heavier than tellurium, r²SCAN's split-off energies were typically 5% under the measured ones (in Carrier and Wei, arXiv:cond-mat/0403409), while its gaps are usually too narrow, and its spin splittings have had only one test against measurement (Sakano et al., arXiv:1205.3005)."}, "notes": ["The bands, and so the gap, were made self-consistent with spin–orbit coupling, with no atom moved.", "The crystal has an inversion, which with time reversal keeps every level twofold, so no band's spins are split.", "The remaining notes are on the crystal's structure and ground state.", "r²SCAN puts Cu's and Ag's filled d levels too high, so such a compound's gap is typically 0.6 to 1.1 eV too narrow, and can close."], "values": {"r²SCAN_gap_without_the_coupling_eV": 1.08, "r²SCAN_gap_with_the_coupling_eV": 1.07, "valence_top_at": "Γ", "conduction_bottom_at": "Γ", "valence_spin_splitting_meV": 0, "valence_spin_splitting_coefficient_α_eV_Å": 0, "conduction_spin_splitting_meV": 0, "conduction_spin_splitting_coefficient_α_eV_Å": 0}, "structure": {"cell": {"a": 7.56, "b": 7.89, "c": 11.002}, "sites": [["Ag", "4e", 0, 0.25, 0.6291], ["Y", "4a", 0, 0, 0], ["Hf", "4c", 0.25, 0.25, 0.25], ["S", "8h", 0, 0.0276, 0.249], ["S", "8i", 0.2439, 0.25, 0.0198]], "relaxed_in": "r²SCAN", "starting_structure": "a calculated one from the Alexandria database"}, "ground_state": {"method": "r²SCAN", "program": "dft", "energy_above_hull_meV_per_atom": 0, "magnetic_order": "none"}, "notes_on_the_results": {"notes": ["Without the coupling, the valence edge at Γ has three levels within 293 meV. With it, the second pair of levels there lies 173 meV lower than the first, and the third 292 meV lower. The closest fit to one threefold level has a split-off energy of under 1 meV. That doesn't count as a value, since unrelated levels can fit so small an energy by chance.", "Without the coupling, the conduction edge isn't a threefold level that lies clear of the other bands, so it gets no split-off energy."]}, "run_times": {"this_property": ["r²SCAN+SOC single point with band energies (14 atoms, 3×3×3 k-mesh, with a search for the band edges over many further k-points): 13 s on 16 vCPUs (AMD EPYC)."]}}